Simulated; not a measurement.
{"material": "amorphous Hf₄₀Si₃₇Al₂₃ oxide", "family": "amorphous high-κ oxides", "design": {"base": "Hf", "second": "Al", "second_percent": 23, "third": "Si", "third_percent": 37, "fourth": null, "fourth_percent": 0, "nitrogen": 0}, "nominal_atomic_percent": {"Al": 7.97, "Hf": 13.86, "O": 65.34, "Si": 12.82}, "method": "One cell of this glass, which learned potentials quenched from the melt and DFT then relaxed. One cell's values scatter about the glass's. Springs kept the hot anions from pairing. So fast a quench leaves more disorder than a real glass has, and the composition may really crystallise or unmix. VASP then calculated the cells in r²SCAN+rVV10 at one k-point, without spin. A cell counts as relaxed if no force is over 0.15 eV/Å. A learned potential proposes how the ions follow a strain or a field, and directions in which it slides are pinned. That can leave one cell's modulus a fifth too high. The moduli are Voigt's averages, an upper bound. Neighbours are counted within 1.32 times the cation's usual distance to its three nearest anions, and their means are over the cations. The mean bond length averages each kind of bond's median. The formation energy is from the elements' crystals and molecules, whose runs had their own cutoff and k-meshes, with no correction. The electrons' responses are plain r²SCAN's. The spectrum is of independent electrons on a finer mesh, with the empty bands raised by HSE06's shift. Tauc's line is fitted where α is 30,000 to 200,000 per cm, and no gap is given where it ends well below the cells' lowest transitions. The index is at 633 nm, from ε∞ in a finite field, with that spectrum's dispersion.", "check_against_measurements": {"summary": "Against measurements on dense films and bulk glasses of oxides and oxynitrides, this method's mean error, and its root-mean-square error in a change, were: density 1% low and 5% (45 cases); Young's modulus 18% low and 21% (29 cases); index 1% high and 3% (34 cases); dielectric constant κ 3% low and 37% (76 cases); Tauc gap 13% low and 23% (31 cases, and 1 with no value). Over amorphous materials of all sorts, they were 1% high and 2% for 50 bond lengths, and 1% high and 13% for 53 coordination numbers. No formation energy or thermal conductivity was compared.", "properties": {"density": {"bar": "met", "least_change_taken_as_resolved": "12%"}, "Young's modulus": {"bar": "missed, with an error in a change of 21% (23% among films), against a bar of 11% and 64% for predicting no change", "least_change_taken_as_resolved": "26%"}, "refractive index": {"bar": "missed, with an error in a change of 4.1% among films, against a bar of 3.5% and 19% for predicting no change", "least_change_taken_as_resolved": "7%"}, "dielectric constant κ": {"bar": "missed, with an error in a change of 37% (45% among films), against a bar of 15% and 90% for predicting no change", "least_change_taken_as_resolved": "57%"}, "Tauc gap": {"bar": "missed, with an error in a change of 23%, against a bar of 9% and 39% for predicting no change", "least_change_taken_as_resolved": "26%"}, "mean bond length": {"bar": "missed, with an error in a change of 2.7% among films, against a bar of 2% and 22% for predicting no change", "least_change_taken_as_resolved": "4%"}, "mean coordination number": {"bar": "missed, with an error in a change of 13% (15% among films), against a bar of 10% and 69% for predicting no change", "least_change_taken_as_resolved": "17%"}}}, "atoms_in_the_cell": {"Al": 8, "Hf": 14, "O": 66, "Si": 13}, "density_g_per_cm3": 5.415, "youngs_modulus_gpa": 123.299, "mean_coordination": 5.0, "mean_bond_length_angstrom": 1.897, "formation_energy_ev_per_atom": -3.3, "bulk_modulus_gpa": 97.809, "shear_modulus_gpa": 47.794, "failures": [], "structure_from_the_learned_potential": {"cubic_cell_side_angstrom": 10.834, "positions_angstrom": {"Al": [[0.178, 7.661, 2.677], [6.251, 0.713, 2.595], [10.441, 9.541, 5.287], [2.449, 4.787, 2.538], [0.459, 8.469, 10.829], [5.184, 8.752, 8.87], [4.666, 4.769, 6.157], [7.003, 6.181, 5.888]], "Hf": [[8.964, 10.832, 0.47], [9.907, 3.089, 9.137], [6.382, 7.852, 0.568], [0.313, 0.278, 2.891], [4.85, 7.668, 4.132], [6.818, 10.01, 5.651], [1.731, 6.242, 5.589], [7.956, 8.497, 3.294], [10.048, 6.787, 7.607], [3.255, 9.298, 6.597], [9.803, 5.281, 4.279], [9.522, 5.953, 0.059], [6.977, 5.548, 8.886], [1.324, 0.993, 6.596]], "O": [[5.709, 9.698, 10.41], [4.822, 2.482, 7.85], [4.647, 0.61, 2.067], [1.469, 9.143, 9.594], [3.164, 3.171, 2.914], [10.416, 7.259, 9.566], [5.882, 4.065, 9.678], [8.405, 0.239, 7.105], [2.734, 5.976, 9.587], [0.454, 2.027, 1.884], [1.82, 0.747, 8.631], [2.943, 10.574, 0.291], [3.014, 7.739, 5.229], [8.684, 9.788, 9.553], [3.809, 8.95, 2.424], [0.039, 0.454, 4.942], [7.922, 9.048, 1.331], [4.858, 9.335, 5.423], [8.045, 6.631, 7.357], [4.352, 3.059, 5.473], [9.965, 4.093, 0.673], [4.341, 7.517, 0.383], [0.599, 4.507, 2.902], [8.304, 2.892, 7.804], [0.805, 4.114, 9.334], [10.239, 7.455, 1.122], [1.381, 9.818, 6.297], [6.216, 7.502, 2.567], [0.75, 6.667, 3.971], [3.242, 5.325, 7.035], [9.002, 4.996, 9.129], [6.911, 0.8, 9.175], [6.982, 0.701, 0.929], [1.519, 7.052, 7.496], [9.048, 0.837, 2.676], [4.862, 1.608, 10.354], [6.577, 10.135, 3.588], [10.187, 8.224, 6.407], [6.881, 2.155, 3.313], [2.684, 4.802, 4.602], [2.228, 0.061, 2.88], [10.696, 5.41, 6.136], [1.821, 2.419, 5.282], [5.257, 5.919, 4.974], [8.653, 9.651, 4.882], [6.069, 5.12, 7.13], [1.681, 7.905, 1.346], [8.705, 2.028, 5.207], [6.562, 9.458, 7.758], [10.715, 10.054, 0.966], [8.063, 5.126, 5.019], [3.452, 0.65, 6.381], [2.036, 4.731, 0.837], [9.304, 3.417, 3.127], [9.208, 6.905, 3.288], [4.041, 7.687, 7.854], [3.419, 6.393, 2.641], [10.46, 1.925, 7.353], [10.732, 9.155, 3.522], [6.147, 7.333, 9.369], [3.281, 3.442, 9.686], [6.833, 7.846, 5.055], [6.038, 0.998, 5.974], [7.597, 6.233, 0.2], [3.802, 9.945, 8.62], [9.503, 1.619, 10.321]], "Si": [[7.711, 10.43, 8.461], [2.951, 3.186, 4.482], [3.394, 10.518, 1.867], [3.269, 7.612, 1.562], [2.177, 4.516, 10.108], [10.602, 3.432, 2.011], [4.704, 1.688, 6.467], [5.993, 0.494, 10.484], [2.463, 10.403, 9.55], [8.893, 1.823, 6.782], [4.768, 2.936, 9.417], [8.435, 2.07, 3.6], [2.927, 6.522, 8.12]]}}, "structure_relaxed_by_dft": {"cubic_cell_side_angstrom": 10.824, "positions_angstrom": {"Al": [[0.175, 7.639, 2.675], [6.249, 0.702, 2.596], [10.453, 9.526, 5.286], [2.447, 4.796, 2.544], [0.453, 8.457, 10.816], [5.181, 8.751, 8.862], [4.657, 4.774, 6.136], [6.99, 6.181, 5.879]], "Hf": [[8.95, 10.811, 0.467], [9.894, 3.095, 9.14], [6.379, 7.842, 0.567], [0.309, 0.264, 2.878], [4.846, 7.687, 4.126], [6.823, 9.998, 5.651], [1.734, 6.235, 5.589], [7.96, 8.488, 3.294], [10.044, 6.756, 7.597], [3.24, 9.293, 6.591], [9.801, 5.262, 4.277], [9.518, 5.948, 0.057], [6.978, 5.55, 8.877], [1.31, 1.001, 6.579]], "O": [[5.701, 9.691, 10.409], [4.792, 2.47, 7.852], [4.652, 0.606, 2.053], [1.473, 9.127, 9.584], [3.16, 3.167, 2.902], [10.418, 7.246, 9.554], [5.884, 4.062, 9.666], [8.399, 0.243, 7.105], [2.739, 5.982, 9.589], [0.455, 2.011, 1.865], [1.809, 0.749, 8.611], [2.926, 10.573, 0.292], [3.003, 7.746, 5.215], [8.681, 9.764, 9.541], [3.801, 8.946, 2.417], [0.043, 0.461, 4.925], [7.921, 9.039, 1.325], [4.862, 9.322, 5.439], [8.035, 6.629, 7.348], [4.347, 3.052, 5.468], [9.957, 4.076, 0.661], [4.341, 7.51, 0.381], [0.604, 4.482, 2.908], [8.286, 2.9, 7.811], [0.802, 4.133, 9.312], [10.225, 7.444, 1.122], [1.355, 9.806, 6.292], [6.214, 7.508, 2.566], [0.756, 6.637, 3.957], [3.241, 5.323, 7.032], [9.01, 5.004, 9.109], [6.909, 0.797, 9.179], [6.986, 0.702, 0.938], [1.52, 7.05, 7.493], [9.041, 0.826, 2.678], [4.859, 1.614, 10.358], [6.566, 10.114, 3.589], [10.19, 8.167, 6.356], [6.868, 2.145, 3.319], [2.708, 4.806, 4.595], [2.234, 0.068, 2.898], [10.699, 5.384, 6.136], [1.809, 2.448, 5.291], [5.253, 5.931, 4.967], [8.661, 9.647, 4.881], [6.053, 5.124, 7.123], [1.676, 7.897, 1.342], [8.701, 2.03, 5.207], [6.551, 9.454, 7.755], [10.71, 10.042, 0.967], [8.057, 5.125, 5.013], [3.436, 0.645, 6.358], [2.015, 4.747, 0.845], [9.296, 3.406, 3.119], [9.207, 6.892, 3.285], [4.034, 7.692, 7.846], [3.419, 6.391, 2.642], [10.447, 1.932, 7.348], [10.74, 9.135, 3.522], [6.136, 7.328, 9.354], [3.273, 3.443, 9.695], [6.837, 7.847, 5.053], [6.033, 0.996, 5.982], [7.596, 6.232, 0.188], [3.799, 9.945, 8.615], [9.478, 1.611, 10.304]], "Si": [[7.704, 10.418, 8.458], [2.952, 3.185, 4.474], [3.385, 10.518, 1.864], [3.263, 7.605, 1.555], [2.172, 4.524, 10.106], [10.595, 3.417, 2.002], [4.691, 1.685, 6.464], [5.987, 0.497, 10.489], [2.453, 10.398, 9.537], [8.878, 1.831, 6.784], [4.76, 2.937, 9.416], [8.425, 2.064, 3.603], [2.928, 6.523, 8.119]]}}, "run_times": ["melt and quench on the learned potential PET-MAD-S 1.6 (with VASP's single points, to correct its pressure), 6 runs (101 atoms): 5,868 to 7,641 s each on 4 vCPUs (AMD EPYC).", "r²SCAN+rVV10 relaxation in VASP, 6 runs (101 atoms): 303 to 621 s each on 16 vCPUs (AMD EPYC, Intel Xeon).", "r²SCAN response to a field in VASP, 4 runs (101 atoms): 960 to 1,529 s each on 16 vCPUs (AMD EPYC).", "r²SCAN+rVV10 force constants in VASP, 4 runs (101 atoms): 425 to 1,202 s each on 16 vCPUs (AMD EPYC, Intel Xeon).", "r²SCAN+rVV10 elastic constants in VASP, 6 runs (101 atoms): 763 to 1,156 s each on 16 vCPUs (AMD EPYC, Intel Xeon).", "HSE06 levels in VASP, 4 runs (101 atoms): 136 to 212 s each on 16 vCPUs (AMD EPYC, Intel Xeon).", "r²SCAN optical spectrum in VASP, 4 runs (101 atoms): 438 to 664 s each on 16 vCPUs (AMD EPYC)."]}